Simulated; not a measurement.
{"formula": "La2Cu7Zn2Al", "space_group": "P2/m", "property": "orbital make-up of the electronic states", "method": {"name": "r²SCAN, with Löwdin's projections of the states", "program": "our DFT code", "known_error": "In our tests on 61 crystals, our DFT code and VASP agreed within 0.05 eV on a centre and 1 point on a share nine times in ten, but another choice of orbitals often changes a share by 10 to 60% of itself, and typically moves a centre by 0.1 eV, or by 0.3 for an early metal's d and 0.7 for a metal's p."}, "notes": ["Our DFT code projects the states on free atoms' orbitals, made orthogonal by Löwdin's method, and our own script averages over energy, so counts and shares are approximate.", "A shell's centre is the mean energy of the middle 80% of its filled states, over all its element's atoms, and its marks are the means around their 10% and 90% points. Its count includes its share of the bonds, so a formally empty shell has one too.", "In our tests against measurement (in arXiv:1505.05245 and arXiv:2007.11150), r²SCAN put the d states of Zn and Cd 1.6 to 3.2 eV too high.", "Energies are from the Fermi level, and states are counted down to −12 eV, or −17 for La 5d, Zn 3d and Al 3p. A shell may have gaps between its marks, so its centre is a mean and needn't be a level. Weight in a distant band can pull a mark far out, and the centre too.", "Densities of states are of both spins, and are converged to about 5%, except beside narrow peaks and in dips. Those at the Fermi level are averaged over about 0.1 eV, so beside a steep edge they take in its tail.", "The rest of the states lies in shells that aren't named, such as most elements' outer s, or in no orbital, as between the atoms. Most metals' empty p shells aren't projected on, so their neighbours' counts and shares take in part of that weight.", "The d shell of La is wide enough to take in part of the neighbours' states, so its weight in the filled states and at the Fermi level can be too high.", "The f shell of La is empty in the free atom, so its count is mixed in from other states, and its weight in the filled states and at the Fermi level depends much on the projection."], "structure": {"cell": {"a": 5.198, "b": 4.144, "c": 9.089, "beta": 90}, "sites": [["La", "2m", 0.2492, 0, 0.248], ["Cu", "1b", 0, 0.5, 0], ["Cu", "1e", 0.5, 0.5, 0], ["Cu", "1f", 0, 0.5, 0.5], ["Cu", "2m", 0.2467, 0, 0.5791], ["Cu", "2m", 0.2496, 0, 0.9215], ["Zn", "2n", 0.2487, 0.5, 0.7552], ["Al", "1h", 0.5, 0.5, 0.5]], "relaxed_in": "r²SCAN", "starting_structure": "a calculated one, made by putting other elements into a structure from the Materials Project or the Crystallography Open Database and relaxing it with the learned potential PET-OMat"}, "values": {"filled_shells": {"La 5d": {"electrons_per_atom": 2.7, "centre_eV": -2.31, "lower_mark_eV": -5.8, "upper_mark_eV": -0.2}, "La 4f": {"electrons_per_atom": 0.2, "centre_eV": -2.19, "lower_mark_eV": -4.5, "upper_mark_eV": -0.2}, "Cu 3d": {"electrons_per_atom": 9.7, "centre_eV": -3.13, "lower_mark_eV": -4.1, "upper_mark_eV": -2.2}, "Zn 3d": {"electrons_per_atom": 10.0, "centre_eV": -7.42, "lower_mark_eV": -7.6, "upper_mark_eV": -7.1}, "Al 3p": {"electrons_per_atom": 2.8, "centre_eV": -3.03, "lower_mark_eV": -6.7, "upper_mark_eV": -0.5}}, "states_at_the_fermi_level_per_eV_per_atom": 0.49, "mean_states_per_eV_per_atom_in_ranges_from_the_fermi_level": {"−1.5 to 0 eV": 0.47, "−0.3 to 0 eV": 0.52, "0 to 0.3 eV": 0.47, "0 to 1.5 eV": 0.41}, "shares_at_the_fermi_level_percent": {"La 5d": 41, "Cu 3d": 14, "Al 3p": 8, "La 4f": 3, "the rest": 34}, "states_at_the_fermi_level_per_eV_per_atom_of_its_element": {"La 5d": 1.2, "La 4f": 0.087, "Cu 3d": 0.11, "Zn 3d": 0.012, "Al 3p": 0.45}}, "ground_state": {"method": "r²SCAN", "program": "our DFT code", "energy_above_hull_meV_per_atom": 2, "magnetic_order": "none"}, "notes_on_the_results": {"notes": ["Within 1.5 eV of the Fermi level the density of states, per eV and atom and averaged over about 0.1 eV, is highest (0.58) at −0.35 eV. Within 1.5 eV of the Fermi level it is lowest (0.28) at −1.45 eV."]}, "run_times": {"this_property": ["Our DFT code, r²SCAN single point with density of states (12 atoms, 252 k-points, 1,664-point k-mesh for the density of states): 63 s on 16 vCPUs (AMD EPYC)."]}}